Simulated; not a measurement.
{"formula": "Y8SiSe4S3", "space_group": "R-3m", "property": "orbital make-up of the electronic states", "method": {"name": "r²SCAN, with Löwdin's projections of the states", "program": "our DFT code", "known_error": "In our tests on 61 crystals, our DFT code and VASP agreed within 0.05 eV on a centre and 1 point on a share nine times in ten, but another choice of orbitals often changes a share by 10 to 60% of itself, and typically moves a centre by 0.1 eV, or by 0.3 for an early metal's d and 0.7 for a metal's p."}, "notes": ["Our DFT code projects the states on free atoms' orbitals, made orthogonal by Löwdin's method, and our own script averages over energy, so counts and shares are approximate.", "A shell's centre is the mean energy of the middle 80% of its filled states, over all its element's atoms, and its marks are the means around their 10% and 90% points. Its count includes its share of the bonds, so a formally empty shell has one too.", "Energies are from the Fermi level, and states are counted down to −17 eV. A shell may have gaps between its marks, so its centre is a mean and needn't be a level. Weight in a distant band can pull a mark far out, and the centre too.", "Densities of states are of both spins, and are converged to about 5%, except beside narrow peaks and in dips. Those at the Fermi level are averaged over about 0.1 eV, so beside a steep edge they take in its tail.", "The rest of the states lies in shells that aren't named, such as most elements' outer s, or in no orbital, as between the atoms. Most metals' empty p shells aren't projected on, so their neighbours' counts and shares take in part of that weight.", "The d shell of Y is wide enough to take in part of the neighbours' states, so its weight in the filled states and at the Fermi level can be too high.", "These states are calculated without spin–orbit coupling, which would split Se 4p."], "values": {"filled_shells": {"Y 4d": {"electrons_per_atom": 2.1, "centre_eV": null, "lower_mark_eV": null, "upper_mark_eV": -0.4}, "Si 3p": {"electrons_per_atom": 3.2, "centre_eV": -2.32, "lower_mark_eV": -3.6, "upper_mark_eV": -1.8}, "Se 4p": {"electrons_per_atom": 4.7, "centre_eV": -4.89, "lower_mark_eV": -6.1, "upper_mark_eV": -3.9}, "S 3p": {"electrons_per_atom": 4.6, "centre_eV": -5.57, "lower_mark_eV": -6.4, "upper_mark_eV": -4.6}}, "states_at_the_fermi_level_per_eV_per_atom": 0.39, "mean_states_per_eV_per_atom_in_ranges_from_the_fermi_level": {"−1.5 to 0 eV": 0.24, "−0.3 to 0 eV": 0.31, "0 to 0.3 eV": 0.4, "0 to 1.5 eV": 0.55}, "shares_at_the_fermi_level_percent": {"Y 4d": 84, "Se 4p": 5, "S 3p": 3, "Si 3p": 2, "the rest": 7}, "states_at_the_fermi_level_per_eV_per_atom_of_its_element": {"Y 4d": 0.66, "Si 3p": 0.11, "Se 4p": 0.084, "S 3p": 0.054}}, "structure": {"cell": {"a": 8.004, "c": 19.969}, "sites": [["Y", "6c", 0, 0, 0.2576], ["Y", "18h", 0.1656, 0.8344, 0.0766], ["Si", "3a", 0, 0, 0], ["Se", "3b", 0, 0, 0.5], ["Se", "9d", 0.5, 0, 0.5], ["S", "9e", 0.5, 0, 0]], "relaxed_in": "r²SCAN", "starting_structure": "a calculated one from the Alexandria database"}, "ground_state": {"method": "r²SCAN", "program": "our DFT code", "energy_above_hull_meV_per_atom": 3, "magnetic_order": "none"}, "notes_on_the_results": {"notes": ["Part of Y 4d lies far down, among the s bands, which pull its lower mark down to −10.4 eV, and can pull its centre too, which comes out at −3.73 eV, so neither is given as a value.", "Within 1.5 eV of the Fermi level the density of states, per eV and atom and averaged over about 0.1 eV, is highest (0.81) at the upper end of that range. Within 1.5 eV of the Fermi level it is lowest (0.083) at the lower end of that range."]}, "run_times": {"this_property": ["Our DFT code, r²SCAN single point with density of states (16 atoms, 6×6×6 k-mesh, 10×10×10 k-mesh for the density of states): 34 s on 16 vCPUs (AMD EPYC)."]}}